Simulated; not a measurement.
{"material": "amorphous Si₄₁N₃₀C₂₉ at 2.625 g/cm³", "family": "covalent amorphous films", "design": {"base": "Si", "second": "C", "second_percent": 29, "third": "N", "third_percent": 30, "fourth": null, "fourth_percent": 0, "packing": 91}, "nominal_atomic_percent": {"C": 29.0, "N": 30.0, "Si": 41.0}, "method": "One cell of this glass, which learned potentials quenched from the melt and DFT then relaxed. One cell's values scatter about the glass's. Springs hindered gas molecules from forming while it was hot, and where there is Si they also hinder any O from bonding to C or H. The density is an input. So fast a quench leaves far more dangling bonds than a real film has, and the composition may really crystallise or unmix. VASP then calculated the cells in r²SCAN+rVV10 at one k-point, without spin. A cell counts as relaxed if no force is over 0.15 eV/Å. A learned potential proposes how the ions follow a strain or a field, and directions in which it slides are pinned. That can leave one cell's modulus a fifth too high. The moduli are Voigt's averages, an upper bound. Neighbours are counted within 0.4 Å of the sum of their covalent radii but not across four-membered rings, and their means are over the atoms other than hydrogen. The mean bond length averages each kind of bond's median, and leaves out bonds to hydrogen. The formation energy is from the elements' crystals and molecules, whose runs had their own cutoff and k-meshes, with no correction. The electrons' responses are plain r²SCAN's. The spectrum is of independent electrons on a finer mesh, with the empty bands raised by HSE06's shift. The index is at 633 nm, from ε∞ in a finite field, with that spectrum's dispersion. A defect's absorption can pull a cell's index below √ε∞.", "check_against_measurements": {"summary": "Against measurements on deposited films, at their measured densities, this method's mean error, and its root-mean-square error in a change, were: Young's modulus 15% high and 31% (9 cases, and 4 with no value); index 31% high and 76% (10 cases, and 7 with no value); dielectric constant κ 4% low and 23% (13 cases, and 1 with no value). Over amorphous materials of all sorts, they were 1% high and 2% for 50 bond lengths, and 1% high and 13% for 53 coordination numbers. The index did no better than predicting no change. No formation energy or thermal conductivity was compared.", "properties": {"Young's modulus": {"bar": "missed, with an error in a change of 31%, against a bar of 22% and 143% for predicting no change", "least_change_taken_as_resolved": "37%"}, "dielectric constant κ": {"bar": "missed, with an error in a change of 23%, against a bar of 15% and 40% for predicting no change", "least_change_taken_as_resolved": "27%"}, "mean bond length": {"bar": "missed, with an error in a change of 2.7% among films, against a bar of 2% and 22% for predicting no change", "least_change_taken_as_resolved": "4%"}, "mean coordination number": {"bar": "missed, with an error in a change of 13% (15% among films), against a bar of 10% and 69% for predicting no change", "least_change_taken_as_resolved": "17%"}}, "failed": {"refractive index": "an error in a change of 76%, against a bar of 3.5% and 18% for predicting no change"}}, "atoms_in_the_cell": {"C": 29, "N": 30, "Si": 41}, "density_g_per_cm3": 2.625, "youngs_modulus_gpa": 215.049, "mean_coordination": 3.44, "mean_bond_length_angstrom": 1.794, "formation_energy_ev_per_atom": -0.292, "pressure_gpa": -4.736, "bulk_modulus_gpa": 126.672, "shear_modulus_gpa": 88.348, "hse06_gap_between_levels_at_gamma_ev": 0.337, "failures": ["It gave no response to a field. Its gap in r²SCAN is under 0.25 eV, which is too narrow for a finite field."], "structure_from_the_learned_potential": {"cubic_cell_side_angstrom": 10.669, "positions_angstrom": {"C": [[9.524, 0.318, 6.841], [7.111, 1.519, 10.092], [8.181, 0.265, 1.472], [9.945, 8.524, 10.423], [8.344, 9.65, 2.097], [8.823, 1.44, 1.853], [0.862, 4.936, 2.197], [4.297, 6.918, 10.579], [9.938, 8.183, 6.762], [9.825, 2.094, 8.956], [8.74, 2.691, 1.169], [5.832, 3.661, 2.172], [4.289, 10.22, 6.807], [0.673, 2.472, 6.307], [10.279, 7.535, 7.795], [9.115, 9.561, 9.634], [10.427, 5.366, 5.534], [0.966, 5.324, 5.732], [3.539, 5.282, 4.12], [1.384, 2.529, 5.319], [8.829, 3.761, 2.176], [6.156, 2.75, 4.783], [9.443, 5.432, 10.194], [1.192, 0.157, 9.075], [2.155, 3.122, 10.005], [3.747, 5.552, 0.741], [4.387, 0.067, 5.519], [7.11, 0.444, 0.437], [8.462, 4.686, 9.566]], "N": [[4.55, 2.086, 8.672], [4.245, 1.385, 0.794], [1.56, 6.313, 9.836], [5.88, 10.025, 9.036], [7.894, 6.104, 6.81], [5.51, 0.843, 2.853], [7.073, 8.13, 0.135], [3.746, 3.805, 6.276], [0.85, 3.713, 2.725], [7.668, 5.177, 4.219], [8.86, 6.741, 2.034], [10.222, 9.78, 4.192], [6.268, 3.917, 7.571], [7.481, 0.037, 4.756], [2.2, 8.86, 0.446], [2.326, 9.881, 3.223], [3.52, 2.61, 3.471], [3.397, 8.146, 5.317], [7.977, 7.904, 4.46], [2.553, 8.326, 8.233], [4.979, 7.471, 7.686], [6.831, 1.242, 7.17], [3.964, 4.954, 8.748], [8.609, 3.331, 6.303], [4.756, 9.224, 1.541], [7.182, 9.027, 6.91], [2.959, 7.392, 2.651], [1.623, 10.024, 6.112], [6.047, 6.652, 2.264], [0.784, 1.369, 2.942]], "Si": [[7.647, 6.639, 3.296], [2.61, 5.731, 2.298], [9.744, 2.212, 7.067], [3.396, 7.372, 6.945], [9.69, 5.293, 1.487], [0.951, 1.995, 9.358], [7.224, 3.708, 3.35], [5.594, 9.106, 7.611], [7.318, 9.62, 9.954], [5.147, 6.275, 8.978], [9.963, 0.161, 8.678], [2.78, 5.254, 5.95], [2.667, 7.712, 9.896], [2.393, 9.972, 7.701], [0.636, 10.336, 2.848], [7.204, 5.279, 8.239], [8.439, 2.805, 10.042], [8.489, 9.543, 3.856], [8.654, 4.988, 5.678], [5.44, 0.114, 1.332], [6.035, 1.091, 8.706], [2.878, 9.832, 4.9], [10.606, 9.816, 5.877], [0.674, 9.669, 0.345], [3.701, 7.049, 4.106], [5.918, 0.812, 4.491], [4.395, 3.616, 4.645], [7.767, 10.627, 6.462], [3.653, 2.145, 10.097], [2.676, 4.891, 9.969], [4.708, 2.249, 2.281], [3.062, 8.945, 1.935], [4.57, 3.663, 7.793], [8.084, 7.721, 6.217], [1.851, 2.535, 3.579], [10.133, 2.457, 2.628], [5.597, 7.817, 0.964], [10.522, 6.862, 9.524], [6.953, 2.82, 6.44], [8.617, 8.174, 1.071], [5.299, 5.19, 1.672]]}}, "structure_relaxed_by_dft": {"cubic_cell_side_angstrom": 10.669, "positions_angstrom": {"C": [[9.584, 0.31, 6.87], [7.158, 1.501, 10.118], [8.131, 0.232, 1.507], [9.917, 8.349, 10.487], [8.297, 9.592, 2.122], [8.817, 1.398, 1.86], [0.791, 4.959, 2.209], [4.261, 6.949, 10.571], [9.941, 8.177, 6.774], [9.896, 2.108, 8.953], [8.726, 2.654, 1.208], [5.792, 3.686, 2.176], [4.318, 10.255, 6.799], [0.707, 2.535, 6.32], [10.348, 7.555, 7.825], [9.316, 9.635, 9.788], [10.43, 5.371, 5.536], [0.965, 5.312, 5.767], [3.511, 5.272, 4.079], [1.422, 2.565, 5.329], [8.786, 3.727, 2.216], [6.147, 2.734, 4.776], [9.416, 5.378, 10.194], [1.427, 0.409, 8.748], [2.184, 3.188, 9.989], [3.738, 5.594, 0.717], [4.432, 0.061, 5.505], [7.094, 0.434, 0.498], [8.451, 4.627, 9.561]], "N": [[4.567, 2.095, 8.661], [4.24, 1.391, 0.774], [1.565, 6.326, 9.807], [5.949, 10.064, 9.035], [7.915, 6.087, 6.835], [5.501, 0.854, 2.848], [7.063, 8.151, 0.081], [3.766, 3.837, 6.258], [0.816, 3.611, 2.638], [7.634, 5.163, 4.235], [8.778, 6.688, 2.044], [10.196, 9.662, 4.241], [6.262, 3.913, 7.563], [7.518, 0.04, 4.776], [2.075, 8.938, 0.423], [2.333, 9.869, 3.214], [3.491, 2.604, 3.446], [3.444, 8.148, 5.275], [7.932, 7.882, 4.494], [2.554, 8.367, 8.187], [5.008, 7.519, 7.67], [6.872, 1.256, 7.186], [3.983, 5.006, 8.712], [8.614, 3.324, 6.289], [4.717, 9.242, 1.506], [7.233, 9.043, 6.95], [2.872, 7.4, 2.603], [1.645, 10.002, 6.041], [6.011, 6.681, 2.262], [0.718, 1.279, 3.085]], "Si": [[7.585, 6.636, 3.317], [2.491, 5.73, 2.244], [9.775, 2.21, 7.056], [3.423, 7.411, 6.927], [9.692, 5.267, 1.546], [1.043, 2.101, 9.209], [7.19, 3.697, 3.349], [5.637, 9.158, 7.618], [7.39, 9.698, 9.984], [5.149, 6.314, 8.963], [10.177, 0.168, 8.705], [2.795, 5.266, 5.921], [2.598, 7.775, 9.865], [2.447, 10.042, 7.604], [0.61, 10.259, 2.995], [7.207, 5.247, 8.236], [8.507, 2.742, 10.056], [8.465, 9.497, 3.876], [8.647, 4.978, 5.671], [5.422, 0.128, 1.327], [6.071, 1.133, 8.73], [2.903, 9.836, 4.868], [10.626, 9.777, 5.909], [0.404, 9.483, 0.674], [3.614, 7.036, 4.051], [5.955, 0.805, 4.477], [4.385, 3.617, 4.611], [7.821, 10.643, 6.489], [3.581, 2.076, 10.047], [2.701, 4.927, 9.959], [4.682, 2.252, 2.262], [3.02, 8.956, 1.888], [4.563, 3.67, 7.798], [8.11, 7.719, 6.252], [1.811, 2.516, 3.565], [10.133, 2.417, 2.675], [5.584, 7.844, 0.94], [10.519, 6.81, 9.508], [6.957, 2.815, 6.432], [8.55, 8.105, 1.083], [5.255, 5.217, 1.675]]}}, "run_times": ["melt and quenches on learned NEPs in LAMMPS, and an anneal on PET-MAD-S 1.6, 6 runs (100 atoms): 2,504 to 2,567 s each on 4 vCPUs (Intel Xeon).", "r²SCAN+rVV10 relaxation in VASP, 6 runs (100 atoms): 392 to 2,098 s each on 16 vCPUs (AMD EPYC, Intel Xeon).", "r²SCAN response to a field in VASP, with no result, 3 runs: 55 to 81 s each on 16 vCPUs (AMD EPYC, Intel Xeon).", "r²SCAN+rVV10 elastic constants in VASP, 6 runs (100 atoms): 681 to 1,003 s each on 16 vCPUs (AMD EPYC, Intel Xeon).", "HSE06 levels in VASP, 4 runs (100 atoms): 83 to 615 s each on 16 vCPUs (Intel Xeon).", "r²SCAN optical spectrum in VASP, 4 runs (100 atoms): 506 to 806 s each on 16 vCPUs (AMD EPYC, Intel Xeon).", "r²SCAN response to a field in VASP (100 atoms): 2,026 s on 16 vCPUs (AMD EPYC).", "r²SCAN+rVV10 force constants in VASP (100 atoms): 851 s on 16 vCPUs (AMD EPYC)."]}